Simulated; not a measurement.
{"formula": "Pt3Pb", "space_group": "Pm-3m", "property": "Seebeck coefficient against doping and temperature", "of": {"carriers": "holes"}, "method": {"name": "Boltzmann equation at a constant relaxation time, on HSE06's bands with spin–orbit coupling, as our own script fitted them to its levels and r²SCAN's", "program": "The DFT code and BoltzTraP2 26.3.1", "known_error": "In our tests on five undoped semimetals at 300 K, it had the wrong sign in two, and missed the measured coefficients by 8 to 79 μV/K, while it gave another, Fe₂VAl, a false gap of about 1 eV. In later tests with the DFT code on ScAs and WSi₂, whose bands overlap by over 1 eV, it had the right signs, and missed their small coefficients by up to 7 μV/K. Our only test on a doped crystal whose bands overlap by over 0.1 eV in r²SCAN was Cu₃SbSe₄, which is really a semiconductor, and there it missed measured coefficients by up to 370 μV/K."}, "notes": ["BoltzTraP2 interpolated the bands from 379 k-points that symmetry leaves distinct, and misses further points near the edges by about 1 meV.", "Each mass is that of one parabolic band with as many holes and the same conductivity or Seebeck coefficient. Those are of the holes alone, and count the undoped crystal's own among them.", "While one sign of carrier conducts, the coefficient depends on how the relaxation time changes with energy, and not on its length. The second set of values has scattering in proportion to the density of states, which in doped crystals missed measurements by more, nearly always falling short, and sometimes had the wrong sign. Among undoped semimetals it had the measured sign in CoSi, NbP, NbAs, TaAs and ScAs, but on r²SCAN's bands not in Fe₂VAl.", "Doping only moves the Fermi level in the static crystal's bands, which is crude at 10²¹ per cm³. Phonon drag and polarons are left out, and whether the crystal can be so doped or so heated isn't calculated."], "caution": "Some of these results are doubtful; see the notes after them.", "structure": {"cell": {"a": 4.093}, "sites": [["Pt", "3c", 0, 0.5, 0.5], ["Pb", "1a", 0, 0, 0]], "relaxed_in": "r²SCAN", "starting_structure": "a measured one from the Crystallography Open Database"}, "values": {"net_doping_per_cm3": [1e+18, 1e+19, 1e+20, 1e+21], "seebeck_coefficient_microvolt_per_K": {"300 K": [29, 30, 35, 55], "600 K": [26, 27, 34, 73], "900 K": [15, 16, 22, 69]}, "seebeck_coefficient_with_scattering_by_density_of_states_microvolt_per_K": {"300 K": [-68, -68, -64, 0], "600 K": [-85, -85, -83, -40], "900 K": [-83, -83, -82, -60]}, "conductivity_over_relaxation_time_1e18_per_ohm_m_s": {"300 K": [33, 33, 34, 47], "600 K": [41, 41, 42, 53], "900 K": [52, 52, 52, 61]}, "undoped_seebeck_coefficient_microvolt_per_K": {"300 K": 29, "600 K": 26, "900 K": 15}, "undoped_seebeck_coefficient_with_scattering_by_density_of_states_microvolt_per_K": {"300 K": -68, "600 K": -85, "900 K": -83}, "undoped_conductivity_over_relaxation_time_1e18_per_ohm_m_s": {"300 K": 33, "600 K": 41, "900 K": 52}, "undoped_carriers_of_each_sign_per_cm3": {"300 K": 4e+20, "600 K": 5.3e+20, "900 K": 6.8e+20}, "fermi_level_below_the_valence_band_top_eV": {"300 K": [0.09, 0.09, 0.1, 0.15], "600 K": [0.07, 0.07, 0.07, 0.13], "900 K": [0.04, 0.04, 0.05, 0.12]}, "conductivity_mass_in_electron_masses": {"300 K": [0.61, 0.61, 0.63, 0.8], "600 K": [0.76, 0.76, 0.77, 0.86], "900 K": [0.87, 0.87, 0.87, 0.92]}, "seebeck_mass_in_electron_masses": {"300 K": [2.6, 2.6, 2.7, 3.2], "600 K": [2.9, 2.9, 3.0, 3.2], "900 K": [3.0, 3.0, 3.0, 3.0]}, "highest_power_factor_over_relaxation_time_1e10_W_per_m_K2_s": {"300 K": 14, "600 K": 28, "900 K": 28}, "doping_at_that_power_factor_per_cm3": {"300 K": 1e+21, "600 K": 1e+21, "900 K": 1e+21}, "seebeck_coefficient_at_that_power_factor_microvolt_per_K": {"300 K": 55, "600 K": 73, "900 K": 69}, "overlap_of_these_bands_eV": 0.19}, "ground_state": {"method": "r²SCAN", "program": "dft", "energy_above_hull_meV_per_atom": 37, "magnetic_order": "none"}, "notes_on_the_results": {"notes": ["The bands are r²SCAN's, corrected by a fit to HSE06's own levels at 41 k-points. Near the edges the fit misses a point that is left out of it by about 7 meV, on average.", "The bands have an overlap of 0.19 eV, against an overlap of 0.22 eV in r²SCAN with spin–orbit coupling. A narrow gap or an overlap can change much with the method, and these results with it.", "Within 0.3 eV of their top, the valence bands have maxima at a point near k = (0.08, 0.08, 0.08) (8 valleys) and at X (3 valleys, 0.10 eV lower). Here k is in the reciprocal axes of the conventional cell. Valleys with a barrier of under 15 meV between them count as one.", "If the real crystal has a gap, even HSE06 may leave it too narrow or closed, since the structure was relaxed without one, which can move the bonds that set it.", "The undoped crystal's own electrons and holes change the coefficient by 10 μV/K or more up to 10²¹ per cm³ at 300 K, up to 10²¹ at 600 K and up to 10²¹ at 900 K, and the second set's often at heavier doping and lower temperature too. Those values hang on the overlap, and on giving electrons and holes the same relaxation time.", "The undoped values hang on the overlap, and the coefficient above all on the assumption that electrons and holes have the same relaxation time. At 300, 600 and 900 K the two sets disagree even in its sign, so the bands alone don't settle it.", "The highest power factor is sought among the dopings of 10¹⁷ to 10²¹ per cm³ that give the coefficient the carriers' own sign, and leave the Fermi level within 0.5 eV of the overlap. At 300, 600 and 900 K it is still rising at one of those limits. At 300, 600 and 900 K its coefficient is under 100 μV/K in size, so the carriers' own conduction of heat would leave a poor thermoelectric.", "The remaining notes are on the crystal's structure and ground state.", "Spin–orbit coupling takes the ground state's density of states at the Fermi level from 0.29 to 0.36 per eV per atom."]}, "run_times": {"this_property": ["r²SCAN+SOC single point with band energies, 3 runs (4 atoms, 686 k-points): from 12 s (bands at 10 k-points) to 16 s (bands at 35 k-points) on 4 vCPUs (Intel Xeon), summing to 43 s.", "r²SCAN+SOC single point with band energies, 3 runs (4 atoms, 686 k-points): from 5 s (bands at 123 k-points) to 16 s (bands at 162 k-points) on 16 vCPUs, summing to 30 s.", "Gaussian-process model of a hybrid's correction to the bands, 3 runs: 1 to 2 s each on 4 vCPUs (AMD EPYC), summing to 5 s.", "HSE06+SOC single point with band energies, 2 runs (4 atoms, 5×5×5 k-mesh, light settings): 33 s (bands at 13 k-points) and 44 s (bands at 18 k-points) on 16 vCPUs (Intel Xeon).", "BoltzTraP2, band interpolation and Boltzmann transport (4 atoms, 8 bands, 379 irreducible k-points): 7 s on 4 vCPUs (AMD EPYC).", "BoltzTraP2, band interpolation and search for valleys (4 atoms, 8 bands, 379 irreducible k-points): 5 s on 4 vCPUs (AMD EPYC).", "Together these used 33 vCPU-minutes."]}}